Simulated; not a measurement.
{"formula": "LaIr3", "space_group": "R-3m", "property": "band gap", "method": {"name": "HSE06, without phonons or spin–orbit coupling", "program": "dft", "known_error": "In our tests HSE06 closed several narrow gaps, of up to 0.3 eV, and an optical one of 0.75 eV. A zero can also be false where the real crystal has a lower symmetry."}, "values": {"band_gap_eV": 0.0, "band_gap_with_spin_orbit_eV": null}, "measured": ["Measured: band gap 0 eV (a metal, no gap)."], "structure": {"cell": {"a": 5.388, "c": 26.555}, "sites": [["La", "3a", 0, 0, 0], ["La", "6c", 0, 0, 0.1395], ["Ir", "3b", 0, 0, 0.5], ["Ir", "6c", 0, 0, 0.3313], ["Ir", "18h", 0.164, 0.836, 0.4133]], "relaxed_in": "r²SCAN", "starting_structure": "a calculated one from the Materials Project"}, "ground_state": {"method": "r²SCAN", "program": "dft", "energy_above_hull_meV_per_atom": 4, "band_gap_eV": 0.0, "band_gap_with_spin_orbit_eV": 0.0, "magnetic_order": "none"}, "notes_on_the_results": {"notes": ["HSE06 with spin–orbit coupling wasn't run, since so plain a metal would have no gap with it either."]}, "run_times": {"this_property": ["HSE06 single point with band energies (12 atoms, 64 k-points, bands at 8 k-points): 3.2 min on 16 vCPUs (AMD EPYC)."]}}